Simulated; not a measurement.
{"formula": "FeNi5", "space_group": "C2/m", "property": "magnetocrystalline anisotropy and orbital moments", "method": {"name": "r²SCAN with spin–orbit coupling, in the projected form, by second variation, summed by tetrahedra", "program": "dft", "known_error": "On 20 ferromagnetic metals in our tests, given their measured structures and orders, it had the measured easy direction for 16 and the anisotropy constant within a factor of two for 10, but another order can reverse its sign. r²SCAN has no unique form for spins that can tilt. On 60 random magnets with small cells, in the DFT code but with smearing, older PAW data and coarser k-meshes, the spin–orbit part in its multicollinear form, which we trust less, differed from the projected form's by a median of 21%, and had the other sign for 6. In the projected form, second variation came within 10% of self-consistent runs for 56 of the 58 of those that had both."}, "notes": ["The anisotropy field is 2K/M, the magnetic hardness is √(K/μ₀M²), and the bound on the energy product is for a coercivity as large as that field.", "The anisotropy is for 0 K, and includes the dipolar energy. We haven't tested the orbital moments against measurements.", "An element's sites are numbered as they come in the structure.", "The remaining notes are on the crystal's structure and ground state.", "r²SCAN puts the magnetic metals Cr, Fe and Co too low in energy beside many of their compounds, so one that has been made can seem unstable, most of all where that element is among its competing phases.", "r²SCAN can give a metal moments that are too large, or that the real one lacks, and can choose the wrong order."], "caution": "The crystal's structure or ground state is in some doubt; see the notes after the results.", "structure": {"cell": {"a": 4.278, "b": 7.452, "c": 4.275, "beta": 109.16}, "sites": [["Fe", "2a", 0, 0, 0], ["Ni", "2d", 0, 0.5, 0.5], ["Ni", "4g", 0, 0.3342, 0], ["Ni", "4h", 0, 0.1685, 0.5]], "relaxed_in": "r²SCAN", "starting_structure": "a calculated one from the Alexandria database"}, "values": {"anisotropy_constant_MJ_per_m3": 0.2, "anisotropy_energy_meV_per_magnetic_atom": 0.013, "easy_axis": "[1 0 0.82]", "hard_axis": "[2 0 −3]", "direction_is_clear_of_the_k_point_error": true, "anisotropy_field_T": 0.43, "magnetic_hardness_parameter": 0.43, "bound_on_the_energy_product_kJ_per_m3": 253, "spin_magnetisation_T": 1.17, "orbital_moments_μB": {"spins along [1 0 0.82]": {"Fe": 0.05, "Ni1": 0.047, "Ni2": 0.043, "Ni3": 0.046}, "spins along b": {"Fe": 0.056, "Ni1": 0.046, "Ni2": 0.047, "Ni3": 0.047}}}, "ground_state": {"method": "r²SCAN", "program": "dft", "energy_above_hull_meV_per_atom": 30, "magnetic_order": "ferromagnetic"}, "notes_on_the_results": {"notes": ["Spin–orbit coupling is added to the collinear state by second variation. In r²SCAN the spin moments within atomic spheres are Fe 3.11, Ni1 0.82, Ni2 0.71, Ni3 0.78 μB. The magnetic atoms are taken to be those of Fe, Ni1, Ni2 and Ni3.", "The easiest direction is [1 0 0.82]. Spins along b cost 0.0133 meV per magnetic atom more, and along [2 0 −3], the hardest, 0.0427. The barrier between the first two is K = 0.198 MJ/m³, to within about 0.041 from the k-points and how they are summed.", "In meV per magnetic atom, the energy along b less that along [1 0 0.82] is made of +0.0107 from spin–orbit coupling in second variation with smearing, +0.0020 from removing the smearing and +0.0006 from the dipolar fields between the atoms (without a sample's shape). Half the change in each element's spin–orbit energy is Fe −0.0084, Ni +0.0186. That splits what two elements cause together equally between them, and would add up to the first part if second order were exact.", "Orbital moments are means over a site's atoms, projected on orthogonalised (Löwdin) atomic orbitals, in second variation, and positive where parallel to the atom's spin.", "The dipolar part is summed over the spin density of the run without spin–orbit coupling. It leaves out each atom's field on itself, taking an atom to be all the points that lie nearest to it.", "In its projected form, r²SCAN sees the spin density only along the direction that is being tested, so a tilt of the spins away from that direction has no exchange field.", "The finest k-mesh has 4,800 points. The directions' energies are summed on it by tetrahedra, which have no smearing but converge more slowly with the k-mesh. The density, the spin and orbital moments and the elements' shares have a Gaussian smearing of 0.1 eV. The PAW data and the cutoff, of 561 eV, are the defaults of the DFT code.", "The remaining notes are on the crystal's structure and ground state.", "Another structure of this formula, one from Alexandria in space group Cmmm, lies 28 meV per atom below the crystal."]}, "run_times": {"this_property": ["r²SCAN single point (6 atoms, 600 k-points, spin-polarised): 54 s on 4 vCPUs (Intel Xeon).", "NumPy and SciPy, dipolar sum over the spin density: 4 s on 4 vCPUs (Intel Xeon).", "r²SCAN single point with force-theorem magnetic anisotropy, continued from the converged state (6 atoms, 600 k-points, 4,800-point k-mesh for the non-self-consistent bands, spin-polarised): 9.5 min on 4 vCPUs (Intel Xeon).", "Together these used 42 vCPU-minutes."]}}